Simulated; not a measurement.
{"molecule": "Ir(PF3)", "what": "The cross section and rate for the ionisation of (trifluorophosphine)iridium by electrons, with its polarisability, in the gas", "formula": "F3IrP", "ligands": {"PF3": "trifluorophosphine"}, "about": "Each species is calculated as one molecule in vacuum, in its lowest form found. Molecules are chosen to fill series, and some have never been made.", "series": ["The ions of M(PF3), in the gas", "The ions of IrL (L neutral), in the gas", "The ions of Ir(PF3)ₙ, in the gas"], "method": {"structure": "The lowest form found of the neutral, a doublet, from starts that the learned potential OrbMol-v2 proposed. It was relaxed in ωB97X-D3(BJ), in PySCF.", "cross_section": "The binary-encounter-Bethe (BEB) model of Kim and Rudd (Phys. Rev. A 50, 3954), a formula with no fitted constant, on the binding and kinetic energies of Hartree–Fock orbitals from PySCF 2.15.1. Those are in def2-TZVP. The level with the largest share (100%) of the orbital that ωB97X-D3(BJ)'s ion lacks is moved to ωB97M-V's vertical ionisation energy, as is any that lies above that, and the others keep Hartree–Fock's energies, which are often too deep. The rates depend strongly on those levels, so they're rougher than the peak. It's the total over all the ions that a collision gives, but leaves out excitation followed by autoionisation. Orbitals of like energies are listed together. Atoms beyond Ne have that basis uncontracted, and SBKJC core potentials, after Huo and Kim (Chem. Phys. Lett. 319, 576). Ionisation from those cores is left out.", "on_G₀W₀'s_levels": "The same sum, on ωB97X-D3(BJ)'s orbitals in that basis, with their binding energies from PySCF's G₀W₀ (density-fitted, by analytic continuation), and with no level moved. Each estimates a band of the photoelectron spectrum, without spin–orbit coupling, though beyond about 20 eV a real band often breaks up into satellites. Levels that DFT puts deeper than 40 eV only keep DFT's energies, and are marked so. A level's make-up is Löwdin's, in the free atoms' orbitals. Each spin has levels of its own, which only roughly stand for the ion's multiplets.", "dipole_and_polarisability": "ωB97M-V without its VV10 term, in PySCF, with all electrons in x2c-TZVPPall and diffuse functions. The polarisability is the electronic part alone, from the dipole in small static fields."}, "checks_against_measurements": ["On 1 measured peak cross section of a transition metal's compound, BEB on Hartree–Fock's levels is off by 0.30 Å² (2.0%), but that is too few to judge. BEB on G₀W₀'s levels is off by 9.7%.", "The rates, and the cross sections away from the peak, aren't checked.", "On 23 measured first photoelectron bands of transition metals' compounds (mostly closed shells), G₀W₀ is off by a mean of 0.25 eV (2.6%) and at most 0.7 eV, which passes the limit of 5% that was set beforehand. Their deeper levels aren't checked.", "On 16 measured polarisabilities (of hydrides, halides, three metallocenes and OsO4), ωB97M-V is off by a mean of 0.31 Å³ (3.6%), which passes the limit of 6% that was set beforehand, as do its trends. It had no case like this one, so this counts as unchecked."], "vertical_ionisation_energy_eV": {"ωB97M-V": 8.48, "PBE0-D3(BJ)": 8.49, "r²SCAN-D4": 8.52, "B2GP-PLYP-D3(BJ)": 8.71, "CCSD(T)": 8.68}, "Hartree–Fock_orbitals_[binding_eV,kinetic_eV,electrons]": [[8.0, 34.5, 1, "moved to the ionisation energy"], [9.2, 37.6, 1], [10.1, 56.8, 1], [10.4, 52.2, 2], [10.6, 57.6, 1], [11.3, 54.6, 2], [11.6, 58.7, 1], [15.4, 52.8, 2], [18.0, 90.9, 2], [18.4, 88.5, 4], [19.6, 81.7, 4], [21.0, 67.1, 2], [21.5, 74.9, 4], [25.0, 62.8, 2], [44.4, 104.7, 4], [45.9, 92.6, 2], [63.8, 60.2, 2], [66.3, 59.5, 4], [112.7, 45.5, 2], [716.6, 1013.4, 6]], "BEB_cross_section_Å²": {"10 eV": 0.2, "12 eV": 0.878, "15 eV": 2.13, "20 eV": 4.0, "30 eV": 7.24, "50 eV": 10.2, "70 eV": 11.2, "100 eV": 11.3, "200 eV": 9.68, "500 eV": 6.09, "1000 eV": 3.8}, "its_peak": {"eV": 89, "Å²": 11.4}, "BEB_rate_coefficient_for_Maxwellian_electrons_m³_per_s": {"kT = 2 eV": {"value": 4.2e-16, "with_the_methods'_highest_and_lowest_ionisation_energies": [4e-16, 4.2e-16]}, "kT = 3 eV": {"value": 2.9e-15, "with_the_methods'_highest_and_lowest_ionisation_energies": [2.8e-15, 2.9e-15]}, "kT = 5 eV": {"value": 1.6e-14, "with_the_methods'_highest_and_lowest_ionisation_energies": [1.6e-14, 1.6e-14]}, "kT = 10 eV": {"value": 7.7e-14, "with_the_methods'_highest_and_lowest_ionisation_energies": [7.6e-14, 7.7e-14]}}, "on_G₀W₀'s_levels": {"G₀W₀_levels_[binding_eV,kinetic_eV,electrons,make-up]": [[8.1, 36.7, 1, "49% Ir 5d, 44% Ir 6s"], [8.6, 56.0, 1, "100% Ir 5d"], [8.9, 37.6, 1, "47% Ir 5d, 44% Ir 6s"], [9.0, 56.6, 1, "100% Ir 5d"], [9.6, 55.1, 3, "91% Ir 5d"], [10.1, 55.0, 2, "89% Ir 5d"], [14.1, 60.9, 2, "42% F 2p, 26% Ir 5d"], [15.6, 93.1, 2, "100% F 2p"], [16.0, 88.7, 4, "96% F 2p"], [17.2, 81.8, 4, "98% F 2p"], [18.5, 61.2, 2, "69% F 2p"], [19.2, 75.5, 4, "82% F 2p"], [22.4, 62.4, 2, "56% F 2p, 24% P 3s"], [38.0, 105.4, 4, "88% F 2s"], [39.6, 90.1, 2, "75% F 2s"], [58.5, 60.4, 4, "100% Ir 5p", "DFT's"], [59.2, 60.2, 2, "100% Ir 5p", "DFT's"], [101.8, 46.7, 2, "98% Ir 5s", "DFT's"], [674.8, 1012.8, 6, "100% F 1s", "DFT's"]], "BEB_cross_section_Å²": {"10 eV": 0.479, "12 eV": 1.57, "15 eV": 3.07, "20 eV": 5.51, "30 eV": 9.27, "50 eV": 12.5, "70 eV": 13.4, "100 eV": 13.5, "200 eV": 11.3, "500 eV": 7.03, "1000 eV": 4.37}, "its_peak": {"eV": 84, "Å²": 13.6}, "BEB_rate_coefficient_for_Maxwellian_electrons_m³_per_s": {"kT = 2 eV": 7.2e-16, "kT = 3 eV": 4.4e-15, "kT = 5 eV": 2.3e-14, "kT = 10 eV": 1e-13}, "agreement": "Its first level, at 8.11 eV, is 5% below ωB97M-V's vertical ionisation energy without its spin–orbit shift. Its peak is 19% above that on Hartree–Fock's levels, and its rate at kT = 3 eV is 54% above theirs."}, "in_ωB97M-V": {"dipole_moment_D": 2.86, "mean_polarisability_Å³": 9.91}, "atoms_in_ωB97X-D3(BJ)_Å": "Ir 0.000 0.000 0.000; F -2.090 1.401 -1.864; P -0.572 1.249 -1.525; F -0.058 0.987 -2.977; F -0.222 2.770 -1.451", "run_times": ["ωB97X-D3(BJ) relaxations of a neutral species, with its vibrations, and its single points in four functionals and with spin–orbit coupling, and its ions at that structure, its Hartree–Fock orbitals and its dipole in small fields, in PySCF (5 atoms): 839 s on 8 vCPUs (AMD EPYC).", "ωB97X-D3(BJ) single points of a neutral and its cation, with the neutral's Hartree–Fock orbitals and G0W0 levels, in PySCF (5 atoms): 119 s on 4 vCPUs (AMD EPYC)."]}